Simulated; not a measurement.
{"formula": "Fr2PaOCl5", "space_group": "I4mm", "property": "spin–orbit splittings at the band edges", "method": {"name": "r²SCAN with spin–orbit coupling", "program": "dft", "known_error": "In our tests on 11 semiconductors with no atom heavier than tellurium, r²SCAN's split-off energies were typically 5% under the measured ones (in Carrier and Wei, arXiv:cond-mat/0403409), while its gaps are usually too narrow, and its spin splittings have had only one test against measurement (Sakano et al., arXiv:1205.3005)."}, "notes": ["The bands, and so the gap, were made self-consistent with spin–orbit coupling, with no atom moved.", "Coordinates of k are in the reciprocal axes of the conventional cell.", "The remaining notes are on the crystal's structure and ground state.", "Nearly all the compounds of Fr from which the hull is built are copies of like elements' compounds, so a missing competing phase is likelier than usual.", "Few compounds of Pa have been made, so a missing competing phase is likelier than usual.", "Where empty 5f levels set the gap, that in r²SCAN+rVV10 can be far narrower than a hybrid functional's, and we haven't tested it against measurement.", "With spin–orbit coupling a gap in r²SCAN+rVV10 is usually too narrow, so it needn't be nearer the real one than the gap without."], "values": {"r²SCAN_gap_without_the_coupling_eV": 3.65, "r²SCAN_gap_with_the_coupling_eV": 3.38, "valence_top_at": "near k = (0.23, 0.23, 1)", "conduction_bottom_at": "near k = (0.25, 0.25, 0)", "valence_spin_splitting_meV": 62, "conduction_spin_splitting_meV": 10}, "structure": {"cell": {"a": 7.483, "c": 10.43}, "sites": [["Fr", "4b", 0, 0.5, 0], ["Pa", "2a", 0, 0, 0.2376], ["O", "2a", 0, 0, 0.0611], ["Cl", "2a", 0, 0, 0.4903], ["Cl", "8c", 0.2511, 0.2511, 0.2507]], "relaxed_in": "r²SCAN+rVV10", "starting_structure": "a guess, made by putting other elements into a known structure and scaling its cell"}, "ground_state": {"method": "r²SCAN+rVV10", "program": "dft", "energy_above_hull_meV_per_atom": 0, "magnetic_order": "none"}, "notes_on_the_results": {"notes": ["Without the coupling, neither edge is a threefold level that lies clear of the other bands, so no split-off energy is given.", "Spins at the valence edge: the band's two branches lie 62 meV apart. The edge is a valley away from the k-points at which time reversal makes them meet, so it has no linear coefficient. Of such points the band comes nearest to the edge at the zone-boundary point k = (0, 0, 1), 36 meV lower, near which its branches part by 2αk, with α of 0.16 eV Å across [0 0 1] and next to nothing along it.", "Spins at the conduction edge: the band's two branches lie 10.0 meV apart. The edge is a valley away from the k-points at which time reversal makes them meet, so it has no linear coefficient."]}, "run_times": {"this_property": ["r²SCAN single point, 2 runs (9 atoms): 13 s (3×3×3 k-mesh) and 13 s (5×5×5 k-mesh) on 4 vCPUs.", "r²SCAN single point with band energies, 2 runs (9 atoms, 3×3×3 k-mesh): 24 s (bands at 11 k-points) and 30 s (bands at 38 k-points) on 4 vCPUs (Intel Xeon).", "r²SCAN+SOC single point with band energies (9 atoms, 3×3×3 k-mesh, with a search for the band edges over many further k-points): 2.2 min on 16 vCPUs (Intel Xeon).", "Together these used 41 vCPU-minutes."]}}